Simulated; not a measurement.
{"formula": "Pd2AuSn4", "space_group": "R-3m", "property": "electric field gradients and quadrupole couplings", "method": {"name": "r²SCAN", "program": "our DFT code", "known_error": "These runs use's own PAW data, which differ from the ground state's."}, "notes": ["The gradients are for atoms at rest. Vzz is the tensor's principal value of largest size. A coupling is the size of eQVzz/h, for the isotope's tabulated quadrupole moment Q (Stone, IAEA, INDC(NDS)-0833, 2021). A site's number counts its element's sites in the structure's order.", "Spin–orbit coupling is left out, which can move the gradients at and beside Au and Sn. In our tests it moved some heavy elements' by next to nothing, and Bi's in Bi₂Se₃ by over half."], "caution": "Some of these results are doubtful; see the notes after them.", "structure": {"cell": {"a": 4.364, "c": 27.99}, "sites": [["Pd", "6c", 0, 0, 0.0994], ["Au", "3a", 0, 0, 0], ["Sn", "6c", 0, 0, 0.1993], ["Sn", "6c", 0, 0, 0.3848]], "relaxed_in": "r²SCAN", "starting_structure": "a calculated one from the Alexandria database"}, "values": {"sites": {"Pd": {"Vzz_1e21_V_per_m2": -2.24, "asymmetry": 0.0, "isotope": "105Pd", "quadrupole_coupling_size_MHz": 35.8, "highest_NQR_line_MHz": 10.7}, "Au": {"Vzz_1e21_V_per_m2": -19.5, "asymmetry": 0.0, "Vzz_axis": "along c (towards a neighbouring Pd)", "isotope": "197Au", "quadrupole_coupling_size_MHz": 258, "highest_NQR_line_MHz": 129}, "Sn1": {"Vzz_1e21_V_per_m2": 2.58, "asymmetry": 0.0}, "Sn2": {"Vzz_1e21_V_per_m2": 7.52, "asymmetry": 0.0}}}, "ground_state": {"method": "r²SCAN", "program": "our DFT code", "energy_above_hull_meV_per_atom": 0, "magnetic_order": "none"}, "notes_on_the_results": {"notes": ["By Löwdin's projections in our DFT code, Au's d orbitals hold 9.62 electrons, and dxy + dx²−y² − (dxz + dyz)/2 − dz² is 0.00, with z along the axis of Vzz. These counts move charge from anions to cations, so they compare only between sites with like neighbours, and to about 0.03 electron. A positive imbalance makes Vzz more positive, but uneven p orbitals, which aren't counted, often outweigh it.", "The gradient at Pd is what is left of large parts that cancel. In our repeats of gradients over 0.3 × 10²¹ V/m² that passed our other checks, our DFT code's and VASP's sizes differed by over a quarter at 3 of 36 sites of Pd.", "The gradient at Au is less sure than the known error says. Those of linear gold(I) were 11 to 38% too small, and those of square-planar gold(III) up to 1.9 mm/s off, most of all where the measured one is near zero.", "At Pd, Sn1 and Sn2, a coarser mesh of k-points may change the gradient by up to a quarter, or by 0.04 × 10²¹ V/m² where it is small."]}, "run_times": {"this_property": ["Our DFT code, r²SCAN single point with electric field gradients (7 atoms, 2,700 k-points): 36 s on 4 vCPUs (Intel Xeon).", "Our DFT code, r²SCAN single point with electric field gradients on a coarser k-mesh as a check (7 atoms, 1,350 k-points): 29 s on 4 vCPUs (Intel Xeon).", "Our DFT code, r²SCAN single point (7 atoms, 722 k-points): 22 s on 4 vCPUs (AMD EPYC).", "Together these used 5.8 vCPU-minutes."]}}